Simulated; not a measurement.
{"formula": "La3Co", "space_group": "Pnma", "property": "a calculation that gave no result", "of": {"calculation": "the spins' linear response", "settings": {"transition": "Curie", "functional": "r2SCAN"}}, "method": {"name": "the spins' linear response, for the crystal as relaxed in r²SCAN", "program": "dft"}, "notes": ["The remaining notes are on the crystal's structure and ground state.", "r²SCAN puts the magnetic metals Cr, Fe and Co too low in energy beside many of their compounds, so one that has been made can seem unstable, most of all where that element is among its competing phases."], "caution": "The crystal's structure or ground state is in some doubt; see the notes after the results.", "structure": {"cell": {"a": 7.027, "b": 10.043, "c": 6.788}, "sites": [["La", "4c", 0.0777, 0.25, 0.1294], ["La", "8d", 0.1451, 0.0681, 0.672], ["Co", "4c", 0.3658, 0.25, 0.9526]], "relaxed_in": "r²SCAN", "starting_structure": "a calculated one from the Materials Project"}, "ground_state": {"method": "r²SCAN", "program": "dft", "energy_above_hull_meV_per_atom": 29, "magnetic_order": "ferromagnetic"}, "notes_on_the_results": {"notes": ["The calculation in r²SCAN gave no ordering temperature. The response couldn't be completed, as happens where a moment dies on the finer mesh or the state is unstable, so there are no values.", "The remaining notes are on the crystal's structure and ground state.", "DFT often gives a metal weak moments that the real one lacks, so this one's may not be real."]}, "run_times": {"this_calculation": ["r²SCAN single point (16 atoms, 36 k-points, spin-polarised, light settings): 43 s on 4 vCPUs (Intel Xeon).", "r²SCAN single point with exchange couplings, stopped by an error (16 atoms, 192 k-points, spin-polarised): 3.1 min on 16 vCPUs (AMD EPYC).", "Together these used 52 vCPU-minutes."]}}